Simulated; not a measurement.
{"formula": "YCr2Mn10", "space_group": "Cmcm", "property": "orbital make-up of the electronic states", "method": {"name": "r²SCAN, with Löwdin's projections of the states", "program": "our DFT code", "known_error": "In our tests on 61 crystals, our DFT code and VASP agreed within 0.05 eV on a centre and 1 point on a share nine times in ten, but another choice of orbitals often changes a share by 10 to 60% of itself, and typically moves a centre by 0.1 eV, or by 0.3 for an early metal's d and 0.7 for a metal's p."}, "notes": ["Our DFT code projects the states on free atoms' orbitals, made orthogonal by Löwdin's method, and our own script averages over energy, so counts and shares are approximate.", "A shell's centre is the mean energy of the middle 80% of its filled states, over all its element's atoms, and its marks are the means around their 10% and 90% points. Its count includes its share of the bonds, so a formally empty shell has one too.", "Energies are from the Fermi level, and states are counted down to −12 eV, or −17 for Y 4d and Cr 3d. A shell may have gaps between its marks, so its centre is a mean and needn't be a level. Weight in a distant band can pull a mark far out, and the centre too.", "Densities of states are of both spins, and are converged to about 5%, except beside narrow peaks and in dips. Those at the Fermi level are averaged over about 0.1 eV, so beside a steep edge they take in its tail.", "The rest of the states lies in shells that aren't named, such as most elements' outer s, or in no orbital, as between the atoms. Most metals' empty p shells aren't projected on, so their neighbours' counts and shares take in part of that weight.", "The d shell of Y is wide enough to take in part of the neighbours' states, so its weight in the filled states and at the Fermi level can be too high.", "The remaining notes are on the crystal's structure and ground state.", "r²SCAN puts the magnetic metals Cr, Fe and Co too low in energy beside many of their compounds, so one that has been made can seem unstable, most of all where that element is among its competing phases.", "r²SCAN can give a metal moments that are too large, or that the real one lacks, and can choose the wrong order.", "r²SCAN's large moments on Mn made several metals' volumes over 5% too large in our tests."], "caution": "The crystal's structure or ground state is in some doubt; see the notes after the results.", "structure": {"cell": {"a": 8.922, "b": 10.347, "c": 9.093}, "sites": [["Y", "4c", 0, 0.1205, 0.25], ["Cr", "8d", 0.25, 0.25, 0], ["Mn", "8e", 0.2262, 0, 0], ["Mn", "8f", 0, 0.163, 0.6023], ["Mn", "8f", 0, 0.385, 0.0807], ["Mn", "8g", 0.1519, 0.6381, 0.25], ["Mn", "8g", 0.2444, 0.3925, 0.25]], "relaxed_in": "r²SCAN", "starting_structure": "a calculated one from the Alexandria database"}, "values": {"filled_shells": {"Y 4d": {"electrons_per_atom": 2.4, "centre_eV": -2.02, "lower_mark_eV": -4.5, "upper_mark_eV": -0.3}, "Cr 3d": {"electrons_per_atom": 5.1, "centre_eV": -2.39, "lower_mark_eV": -3.9, "upper_mark_eV": -1.0}, "Mn 3d": {"electrons_per_atom": 5.6, "centre_eV": -3.06, "lower_mark_eV": -4.2, "upper_mark_eV": -1.2}}, "states_at_the_fermi_level_per_eV_per_atom": 0.66, "mean_states_per_eV_per_atom_in_ranges_from_the_fermi_level": {"−1.5 to 0 eV": 0.7, "−0.3 to 0 eV": 0.79, "0 to 0.3 eV": 0.53, "0 to 1.5 eV": 1.1}, "shares_at_the_fermi_level_percent": {"Mn 3d": 53, "Cr 3d": 11, "Y 4d": 7, "the rest": 29}, "states_at_the_fermi_level_per_eV_per_atom_of_its_element": {"Y 4d": 0.6, "Cr 3d": 0.48, "Mn 3d": 0.45}}, "ground_state": {"method": "r²SCAN", "program": "our DFT code", "energy_above_hull_meV_per_atom": 82, "magnetic_order": "ferrimagnetic"}, "notes_on_the_results": {"notes": ["Within 1.5 eV of the Fermi level the density of states, per eV and atom and averaged over about 0.1 eV, is highest (1.81) at +1.05 eV. Within 1.5 eV of the Fermi level it is lowest (0.51) at +0.15 eV.", "The remaining notes are on the crystal's structure and ground state.", "A non-collinear magnetic order, of which none was calculated, is likely to be lower."]}, "run_times": {"this_property": ["Our DFT code, r²SCAN single point with density of states (26 atoms, 144 k-points, 800-point k-mesh for the density of states, spin-polarised): 8.7 min on 16 vCPUs (Intel Xeon)."]}}